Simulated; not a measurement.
{"material": "amorphous SiO₂/largely crystalline HfO₂ with an oxide layer of 75% Th and 25% Ge", "family": "dipole layers between amorphous silica and largely crystalline hafnia", "design": {"dopant": "Ge", "codopant": "Th", "share": 75}, "added_cations_1e14_per_cm2": {"Ge": 1.81, "Th": 5.44}, "method": "Learned potentials made this structure. NEP89 quenched the two films, and PET-MAD relaxed them, and then, with every mass set to 25 u, melted the middle of the stack at 5000 K, held it at 3200 K for 4.5 ps, cooled it to 1400 K in 9 ps and then to 100 K, and relaxed it. r²SCAN at 500 eV (PAW, Γ point, dipole correction) then relaxed it for up to 12 steps, towards 0.12 eV/Å. Atoms tagged 0 stayed where the potentials put them, and those tagged 2 moved as one body. The undoped stacks' and crystalline oxides' values were calculated beforehand in the DFT code, with the same PAW files. A threshold shift is the vacuum step of a blank, which is the same stack with a layer of HfO₂, less this stack's.", "check_against_measurements": "This method missed its check: for six elements, differences between mean shifts were 0.32 V off, where 0.25 was allowed and predicting no change gives 0.44. That supports a large change's direction, and not its size. The other quantities are unchecked. No measured shift was compared for Ge. No measured shift was compared for Th.", "limits": "There is no silicon channel, gate metal or fixed charge, and the layer was put at the interface by hand. The potentials have no explicit long-range electrostatics. PET-MAD's energies favour large dipoles more than r²SCAN's do, so it probably exaggerates differences between layers. The slab's free faces can set its gap. The melt's height is fixed by an assumed volume for each oxide, which the added thickness mostly repeats.", "note": "This is one small glass. Its step scatters from glass to glass by 0.6 to 1.2 V, depending on the layer, so only the mean of many is a prediction. A state's shares are as the DFT code divides it among the atoms, and another division would give other shares.", "zero_of_the_shifts": "The blank only adds HfO₂ to HfO₂, which should shift nothing, yet its vacuum step lies 0.26 ± 0.05 V from that of the stack with no layer, for an unknown cause. So the zero of these shifts is unsure by about that much, and those from the blank were mostly more negative than the measured ones.", "threshold_shift_of_all_cells_V": {"mean": -0.305, "standard_error": 0.062, "cells": 126, "mean_from_the_stack_with_no_layer": -0.036}, "r2SCAN": {"vacuum_step_hafnia_less_silica_eV": -1.451, "slab_gap_eV": 4.265, "highest_filled_state_shares": {"O": 0.89, "Si": 0.0, "Hf": 0.02, "Ge": 0.0, "Th": 0.08}, "lowest_empty_state_shares": {"O": 0.4, "Si": 0.0, "Hf": 0.59, "Ge": 0.01, "Th": 0.0}, "threshold_shift_V": 0.174, "largest_force_left_eV_per_angstrom": 0.098, "dopants": {"Ge": {"effective_coordination_number": 4.47, "oxygen_bond_angstrom": 1.794, "share_of_its_oxygens_on_Si": 0.33, "share_of_its_oxygens_on_Hf": 0.56}, "Th": {"effective_coordination_number": 5.07, "oxygen_bond_angstrom": 2.302, "share_of_its_oxygens_on_Si": 0.41, "share_of_its_oxygens_on_Hf": 0.45}}, "Si_O_Si_bridges": 40, "oxygens_on_one_Si": 16, "O_O_bonds": 0}, "structure_from_the_learned_potentials": {"cell_angstrom": [10.5, 10.5, 30.0], "elements": "O O O O O O Si O Si Si Si O O O O O Si Si Si O O O O O O Si Si Si O O O Si O O O O Si O O O O Si O O O O Si Si O O Si Si O O Si O O O O O Si Si Si Si O O O Si O O O Si O O Hf O O Hf Hf Hf O O O Hf O O O O Hf O O O Hf O O Hf O O O O Hf O Hf O O Hf O O O O O O Hf Hf Hf O Hf Hf O O O Hf Hf O Hf O O O Hf O Hf O O O O O O O O Hf Hf O O Hf O O O Ge O Ge Th Th Th O O O Th O O Th O Th O O O O O O", "tags": "010001100100101110101101100111011110100001101111011100001100000110101010222211121121122122122121222111221222211122111111122211121211212121222211111111111111111111111111", "positions_angstrom": [[2.609, 7.785, 8.393], [4.456, 4.858, 12.305], [5.663, 5.964, 8.61], [4.306, 8.141, 6.445], [8.296, 1.01, 6.281], [5.442, 4.833, 19.131], [9.763, 1.632, 11.687], [8.242, 5.737, 7.605], [5.286, 4.387, 8.544], [0.846, 5.737, 11.141], [10.488, 8.053, 6.559], [6.395, 3.799, 7.534], [7.238, 3.538, 16.031], [2.153, 3.563, 5.825], [5.325, 3.866, 10.04], [1.414, 9.688, 9.538], [8.647, 2.83, 16.482], [8.825, 5.439, 6.118], [1.286, 8.103, 9.212], [3.838, 4.085, 7.882], [4.259, 0.985, 10.239], [3.556, 6.779, 13.871], [0.274, 1.742, 6.114], [8.357, 7.582, 12.258], [7.282, 6.274, 14.368], [6.728, 1.001, 6.612], [0.624, 3.317, 6.359], [3.173, 5.334, 13.24], [7.885, 6.901, 9.819], [7.069, 5.234, 11.609], [6.477, 1.127, 8.239], [5.527, 0.42, 9.391], [9.854, 2.862, 10.552], [6.678, 0.421, 10.587], [5.332, 2.315, 18.665], [6.797, 8.0, 7.629], [0.616, 3.246, 9.502], [1.538, 8.068, 6.041], [9.853, 0.628, 8.309], [2.889, 5.972, 6.37], [6.051, 10.086, 6.188], [4.218, 8.223, 13.556], [1.374, 1.778, 9.57], [4.785, 4.361, 5.465], [9.996, 0.269, 10.82], [8.296, 1.425, 12.395], [6.706, 1.274, 11.978], [0.406, 0.435, 9.509], [9.567, 6.902, 5.821], [1.323, 4.526, 10.166], [9.686, 7.918, 17.471], [8.258, 6.306, 11.273], [9.976, 4.324, 5.789], [4.895, 9.647, 8.509], [7.15, 6.618, 8.422], [6.222, 2.207, 5.628], [1.788, 5.593, 12.42], [1.133, 7.205, 10.518], [7.487, 4.775, 5.356], [0.604, 3.731, 7.913], [3.409, 4.463, 6.348], [5.507, 8.925, 7.191], [6.265, 3.812, 5.914], [5.764, 4.264, 11.551], [9.653, 4.076, 16.18], [0.049, 7.833, 8.21], [0.379, 1.509, 12.859], [2.859, 7.511, 6.809], [9.736, 5.614, 11.348], [9.984, 9.557, 6.21], [6.177, 2.814, 12.099], [9.77, 0.587, 6.702], [8.867, 3.654, 22.63], [1.874, 8.904, 22.637], [7.117, 10.318, 23.116], [3.617, 1.258, 24.644], [5.315, 7.307, 19.221], [3.645, 0.809, 19.087], [1.94, 3.474, 20.427], [5.369, 2.405, 24.218], [3.726, 4.53, 17.236], [7.228, 2.383, 20.429], [3.623, 8.95, 24.596], [8.201, 5.527, 15.901], [0.054, 2.435, 20.247], [1.87, 6.183, 22.828], [7.12, 6.509, 24.64], [0.182, 4.833, 21.036], [7.119, 5.068, 23.114], [1.87, 3.655, 22.633], [0.46, 7.11, 18.089], [5.372, 3.652, 22.631], [3.618, 10.317, 23.119], [7.233, 7.623, 20.821], [8.869, 8.902, 22.634], [7.048, 0.887, 18.975], [0.12, 6.509, 24.642], [5.368, 0.931, 22.83], [7.119, 1.26, 24.64], [1.997, 9.98, 18.86], [5.576, 3.844, 17.268], [3.233, 7.316, 17.316], [8.868, 2.406, 24.215], [3.62, 3.7, 24.59], [2.841, 7.283, 20.177], [1.871, 7.654, 24.22], [1.87, 0.932, 22.829], [0.118, 1.26, 24.642], [3.621, 6.507, 24.64], [4.289, 9.023, 14.99], [5.379, 10.188, 19.09], [3.621, 4.705, 20.93], [0.119, 10.319, 23.118], [3.62, 5.068, 23.114], [7.09, 6.23, 19.357], [0.025, 7.511, 20.564], [5.319, 3.42, 20.563], [3.611, 6.081, 18.768], [7.149, 4.866, 20.967], [0.96, 1.118, 16.255], [8.888, 1.542, 15.575], [5.37, 7.655, 24.216], [1.869, 2.405, 24.218], [0.118, 8.95, 24.593], [5.468, 8.803, 20.544], [3.605, 9.917, 20.926], [3.65, 2.181, 20.657], [8.869, 0.929, 22.828], [1.777, 8.818, 20.578], [5.368, 8.903, 22.631], [8.853, 8.897, 20.509], [7.084, 10.119, 20.955], [5.37, 6.18, 22.825], [8.646, 2.437, 18.106], [7.117, 8.951, 24.59], [2.162, 2.271, 18.608], [7.119, 3.702, 24.592], [6.835, 0.594, 17.032], [0.116, 3.702, 24.589], [0.119, 5.07, 23.115], [8.87, 7.655, 24.219], [8.87, 6.182, 22.828], [0.094, 10.047, 20.973], [8.897, 3.584, 20.487], [9.079, 5.226, 19.194], [1.209, 9.217, 14.607], [9.232, 7.174, 16.134], [0.217, 6.021, 19.544], [10.261, 9.386, 17.044], [7.303, 7.864, 13.629], [0.154, 0.943, 18.403], [3.209, 0.734, 12.195], [5.52, 0.494, 15.374], [6.857, 5.68, 17.334], [3.252, 1.225, 14.242], [4.832, 2.608, 15.861], [9.976, 10.436, 14.615], [3.388, 9.126, 12.482], [7.841, 9.301, 14.447], [2.594, 2.757, 15.952], [5.706, 8.049, 12.954], [2.378, 9.072, 16.471], [8.782, 10.396, 19.115], [8.502, 7.841, 18.621], [3.683, 0.464, 17.01], [5.657, 0.573, 13.003], [1.68, 5.038, 19.082], [2.82, 4.219, 14.327]]}, "structure_after_r2SCAN": {"cell_angstrom": [10.5, 10.5, 30.0], "elements": "O O O O O O Si O Si Si Si O O O O O Si Si Si O O O O O O Si Si Si O O O Si O O O O Si O O O O Si O O O O Si Si O O Si Si O O Si O O O O O Si Si Si Si O O O Si O O O Si O O Hf O O Hf Hf Hf O O O Hf O O O O Hf O O O Hf O O Hf O O O O Hf O Hf O O Hf O O O O O O Hf Hf Hf O Hf Hf O O O Hf Hf O Hf O O O Hf O Hf O O O O O O O O Hf Hf O O Hf O O O Ge O Ge Th Th Th O O O Th O O Th O Th O O O O O O", "tags": "010001100100101110101101100111011110100001101111011100001100000110101010222211121121122122122121222111221222211122111111122211121211212121222211111111111111111111111111", "positions_angstrom": [[2.609, 7.785, 8.393], [4.404, 4.874, 12.257], [5.663, 5.964, 8.61], [4.306, 8.141, 6.445], [8.296, 1.01, 6.281], [5.545, 4.953, 19.106], [9.746, 1.65, 11.678], [8.242, 5.737, 7.605], [5.286, 4.387, 8.544], [0.81, 5.755, 11.148], [10.488, 8.053, 6.559], [6.395, 3.799, 7.534], [7.318, 3.657, 16.003], [2.153, 3.563, 5.825], [5.348, 3.868, 10.038], [1.398, 9.692, 9.53], [8.738, 2.972, 16.446], [8.825, 5.439, 6.118], [1.283, 8.107, 9.212], [3.838, 4.085, 7.882], [4.248, 1.03, 10.205], [3.548, 6.863, 13.782], [0.274, 1.742, 6.114], [8.352, 7.647, 12.249], [7.236, 6.396, 14.361], [6.728, 1.001, 6.612], [0.624, 3.317, 6.359], [3.155, 5.398, 13.209], [7.884, 6.923, 9.813], [7.023, 5.312, 11.627], [6.477, 1.127, 8.239], [5.515, 0.431, 9.388], [9.821, 2.868, 10.529], [6.66, 0.454, 10.591], [5.412, 2.431, 18.656], [6.797, 8.0, 7.629], [0.596, 3.257, 9.502], [1.538, 8.068, 6.041], [9.853, 0.628, 8.309], [2.889, 5.972, 6.37], [6.051, 10.086, 6.188], [4.208, 8.312, 13.487], [1.364, 1.789, 9.589], [4.785, 4.361, 5.465], [9.988, 0.281, 10.823], [8.288, 1.435, 12.398], [6.695, 1.319, 11.97], [0.398, 0.443, 9.514], [9.567, 6.902, 5.821], [1.293, 4.531, 10.185], [9.736, 8.026, 17.435], [8.233, 6.357, 11.283], [9.976, 4.324, 5.789], [4.895, 9.647, 8.509], [7.15, 6.618, 8.422], [6.222, 2.207, 5.628], [1.73, 5.607, 12.441], [1.122, 7.214, 10.519], [7.487, 4.775, 5.356], [0.604, 3.731, 7.913], [3.409, 4.463, 6.348], [5.507, 8.925, 7.191], [6.265, 3.812, 5.914], [5.75, 4.306, 11.55], [9.732, 4.218, 16.12], [0.049, 7.833, 8.21], [0.377, 1.549, 12.834], [2.859, 7.511, 6.809], [9.701, 5.64, 11.361], [9.984, 9.557, 6.21], [6.206, 2.871, 12.113], [9.77, 0.587, 6.702], [8.959, 3.796, 22.608], [1.966, 9.047, 22.615], [7.209, 10.461, 23.093], [3.709, 1.401, 24.622], [5.416, 7.433, 19.199], [3.73, 0.929, 19.073], [2.034, 3.614, 20.405], [5.461, 2.548, 24.196], [3.817, 4.643, 17.214], [7.321, 2.532, 20.399], [3.715, 9.092, 24.573], [8.244, 5.651, 15.836], [0.145, 2.592, 20.235], [1.962, 6.325, 22.805], [7.212, 6.652, 24.617], [0.275, 4.992, 21.015], [7.211, 5.211, 23.092], [1.962, 3.797, 22.611], [0.514, 7.191, 18.005], [5.464, 3.794, 22.609], [3.71, 10.46, 23.096], [7.324, 7.758, 20.801], [8.961, 9.045, 22.611], [7.12, 1.01, 18.951], [0.213, 6.651, 24.62], [5.46, 1.074, 22.808], [7.212, 1.402, 24.618], [2.073, 10.11, 18.841], [5.657, 3.962, 17.245], [3.329, 7.458, 17.302], [8.96, 2.548, 24.193], [3.712, 3.843, 24.567], [2.956, 7.432, 20.152], [1.963, 7.796, 24.197], [1.962, 1.075, 22.807], [0.211, 1.403, 24.62], [3.713, 6.65, 24.618], [4.3, 9.097, 14.929], [5.46, 10.306, 19.084], [3.718, 4.846, 20.91], [0.211, 10.462, 23.096], [3.712, 5.211, 23.091], [7.178, 6.363, 19.328], [0.128, 7.66, 20.493], [5.41, 3.554, 20.539], [3.714, 6.218, 18.722], [7.24, 5.012, 20.954], [1.034, 1.173, 16.26], [8.955, 1.674, 15.545], [5.462, 7.797, 24.193], [1.961, 2.548, 24.195], [0.21, 9.093, 24.571], [5.55, 8.924, 20.527], [3.691, 10.07, 20.915], [3.742, 2.32, 20.642], [8.961, 1.072, 22.805], [1.874, 8.951, 20.556], [5.46, 9.045, 22.608], [8.937, 9.027, 20.483], [7.163, 10.252, 20.941], [5.462, 6.323, 22.803], [8.746, 2.573, 18.067], [7.209, 9.094, 24.568], [2.237, 2.387, 18.596], [7.211, 3.845, 24.569], [6.93, 0.684, 17.028], [0.208, 3.844, 24.566], [0.211, 5.212, 23.093], [8.962, 7.797, 24.196], [8.962, 6.324, 22.805], [0.187, 10.184, 20.95], [8.982, 3.73, 20.471], [9.168, 5.356, 19.169], [1.21, 9.294, 14.587], [9.23, 7.319, 16.094], [0.306, 6.151, 19.496], [10.309, 9.498, 17.035], [7.27, 7.97, 13.59], [0.225, 1.077, 18.42], [3.186, 0.823, 12.191], [5.595, 0.553, 15.361], [6.949, 5.8, 17.307], [3.284, 1.301, 14.257], [4.932, 2.675, 15.869], [9.98, 10.509, 14.631], [3.374, 9.21, 12.42], [7.774, 9.415, 14.424], [2.695, 2.817, 15.938], [5.692, 8.137, 12.872], [2.41, 9.197, 16.43], [8.861, 10.526, 19.104], [8.578, 7.965, 18.605], [3.774, 0.547, 17.0], [5.648, 0.634, 12.997], [1.782, 5.182, 19.065], [2.847, 4.306, 14.328]]}, "run_times": ["melt and quench of 2 cells with the learned potential PET-MAD, 64 runs (168 atoms): 3,576 to 6,918 s each on 4 vCPUs (AMD EPYC, Intel Xeon).", "r²SCAN relaxation, 127 runs (168 atoms): 183 to 1,219 s each on 16 vCPUs (AMD EPYC, Intel Xeon).", "HSE06 single point, 4 runs (168 atoms): 518 to 1,259 s each on 16 vCPUs (AMD EPYC, Intel Xeon)."]}